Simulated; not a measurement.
{"formula": "K3Ce2ZrSe6", "space_group": "C2/m", "property": "electric field gradients and quadrupole couplings", "method": {"name": "r²SCAN+rVV10", "program": "dft", "known_error": "In our tests on 74 crystals, none a known magnet or with a U, 83 quadrupole couplings lay typically 10% from the measured ones, but small ones can be far off, and in four salts with nearly degenerate d orbitals Fe's Mössbauer splittings were mostly 1.6 to 3 times too large."}, "notes": ["The gradients are for atoms at rest. Vzz is the tensor's principal value of largest size. A coupling is the size of eQVzz/h, for the isotope's tabulated quadrupole moment Q (Stone, IAEA, INDC(NDS)-0833, 2021). A site's number counts its element's sites in the structure's order.", "Spin–orbit coupling is left out, which can move the gradients at and beside Ce. In our tests it moved some heavy elements' by next to nothing, and Bi's in Bi₂Se₃ by over half.", "The gradients are those of the magnetic state, whose order, uneven filling of the orbitals or slight distortion can give a site a gradient or an asymmetry that the structure's symmetry forbids. Where it makes a site's atoms differ, the largest is given. An NQR line leaves out the hyperfine field of that order, which would split it.", "The remaining notes are on the crystal's structure and ground state.", "r²SCAN leaves the 4f electron of trivalent Ce at the Fermi level, which can make an insulator a metal. A partly filled 4f shell has several states in r²SCAN, and a calculation can end in one that is up to 0.1 eV per atom above the lowest.", "Beside the open 4f shell of trivalent Ce, Eu or Yb, the gap in r²SCAN+rVV10 usually opens at the 4f levels, and was 4 to 8 times too narrow in our tests on five oxides.", "r²SCAN+rVV10 can choose the wrong magnetic order, or give one to a crystal that really has none."], "structure": {"cell": {"a": 7.378, "b": 12.601, "c": 7.943, "beta": 107.51}, "sites": [["K", "2a", 0, 0, 0], ["K", "4g", 0, 0.3304, 0], ["Ce", "4h", 0, 0.1707, 0.5], ["Zr", "2d", 0, 0.5, 0.5], ["Se", "4i", 0.2584, 0, 0.706], ["Se", "8j", 0.2304, 0.343, 0.7123]], "relaxed_in": "r²SCAN+rVV10", "starting_structure": "a calculated one from the Alexandria database"}, "values": {"sites": {"K1": {"Vzz_1e21_V_per_m2": -1.92, "asymmetry": 0.67, "Vzz_axis": "at 39° to its shortest bond (to Se)", "isotope": "39K", "quadrupole_coupling_size_MHz": 2.8, "highest_NQR_line_MHz": 1.5}, "K2": {"Vzz_1e21_V_per_m2": -1.41, "asymmetry": 0.18, "Vzz_axis": "at 34° to its shortest bond (to Se)", "isotope": "39K", "quadrupole_coupling_size_MHz": 2.06, "highest_NQR_line_MHz": 1.03}, "Ce": {"Vzz_1e21_V_per_m2": null}, "Zr": {"Vzz_1e21_V_per_m2": 5.35, "asymmetry": 0.44, "isotope": "91Zr", "quadrupole_coupling_size_MHz": 22.8, "highest_NQR_line_MHz": 6.6}, "Se1": {"Vzz_1e21_V_per_m2": 4.01, "asymmetry": 0.16}, "Se2": {"Vzz_1e21_V_per_m2": 5.83, "asymmetry": 0.44}}}, "ground_state": {"method": "r²SCAN+rVV10", "program": "dft", "energy_above_hull_meV_per_atom": 36, "magnetic_order": "antiferromagnetic"}, "notes_on_the_results": {"notes": ["In 10²¹ V/m², Vzz comes out as +3.04 (asymmetry 0.21) at Ce. That isn't given as a value, since the f shell may be partly filled, and this calculation can't be relied on for which of its orbitals are filled."]}, "run_times": {"this_property": ["r²SCAN+rVV10 single point with electric field gradients (24 atoms, 144 k-points, spin-polarised): 5.2 min on 16 vCPUs (Intel Xeon)."]}}